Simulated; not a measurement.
{"formula": "Cu2O", "space_group": "P2_1/m", "property": "Seebeck coefficient against doping and temperature", "of": {"carriers": "electrons"}, "method": {"name": "Boltzmann equation at a constant relaxation time, on r²SCAN's bands with spin–orbit coupling", "program": "The DFT code and BoltzTraP2 26.3.1", "known_error": "In our tests on six undoped semimetals at 300 K, it had the wrong sign in four, and missed the measured coefficients by 9 to 177 μV/K. In later tests with the DFT code on ScAs and WSi₂, whose bands overlap by over 1 eV, it had the right signs, and missed their small coefficients by up to 7 μV/K. Our only test on a doped crystal whose bands overlap by over 0.1 eV in r²SCAN was Cu₃SbSe₄, which is really a semiconductor, and there it missed measured coefficients by up to 340 μV/K."}, "notes": ["BoltzTraP2 interpolated the bands from 587 k-points that symmetry leaves distinct, and misses further points near the edges by about 5 meV.", "Each mass is that of one parabolic band with as many electrons and the same conductivity or Seebeck coefficient. Those are of the electrons alone, and count the undoped crystal's own among them.", "The values without an axis are for grains of all orientations side by side. In so low a symmetry the axes are the conductivity's principal ones, which are found anew at each doping and temperature.", "While one sign of carrier conducts, the coefficient depends on how the relaxation time changes with energy, and not on its length. The second set of values has scattering in proportion to the density of states, which in doped crystals missed measurements by more, nearly always falling short, and sometimes had the wrong sign. Among undoped semimetals it had the measured sign in CoSi, NbP, NbAs, TaAs and ScAs, but on r²SCAN's bands not in Fe₂VAl.", "Doping only moves the Fermi level in the static crystal's bands, which is crude at 10²¹ per cm³. Phonon drag and polarons are left out, and whether the crystal can be so doped or so heated isn't calculated.", "The remaining notes are on the crystal's structure and ground state.", "r²SCAN binds monovalent Cu in oxides too weakly against divalent Cu and the metal, by about 0.1 eV for each Cu atom in our test against measurement. So it makes Cu₂O unstable against CuO and Cu, though the real one is stable.", "r²SCAN puts Cu's and Ag's filled d levels too high, so such a compound's gap is typically 0.8 to 1.5 eV too narrow, and can close."], "caution": "Some of these results are doubtful; see the notes after them.", "values": {"net_doping_per_cm3": [1e+18, 1e+19, 1e+20, 1e+21], "seebeck_coefficient_microvolt_per_K": {"300 K": [1, -1, -20, null], "600 K": [-7, -10, -33, -59], "900 K": [-12, -15, -41, -80]}, "seebeck_coefficient_with_scattering_by_density_of_states_microvolt_per_K": {"300 K": [-77, -78, -6, null], "600 K": [-83, -79, -21, 26], "900 K": [-68, -64, -26, 52]}, "seebeck_coefficient_by_axis_microvolt_per_K": {"best conducting": {"300 K": [-21, -20, -15, null], "600 K": [-34, -34, -28, -59], "900 K": [-35, -36, -39, -78]}, "second": {"300 K": [20, 18, -28, null], "600 K": [13, 9, -41, -54], "900 K": [0, -5, -46, -76]}, "third": {"300 K": [51, 47, -28, null], "600 K": [65, 58, -32, -76], "900 K": [60, 54, -23, -99]}}, "conductivity_over_relaxation_time_1e18_per_ohm_m_s": {"300 K": [12, 12, 16, null], "600 K": [13, 13, 17, 50], "900 K": [15, 15, 18, 51]}, "conductivity_over_relaxation_time_by_axis_1e18_per_ohm_m_s": {"best conducting": {"300 K": [20, 20, 28, null], "600 K": [21, 22, 28, 67], "900 K": [24, 24, 29, 69]}, "second": {"300 K": [13, 13, 16, null], "600 K": [15, 15, 18, 64], "900 K": [18, 18, 20, 65]}, "third": {"300 K": [3.2, 3.0, 3.3, null], "600 K": [3.8, 3.7, 3.7, 18], "900 K": [4.7, 4.6, 4.5, 18]}}, "undoped_seebeck_coefficient_microvolt_per_K": {"300 K": 1, "600 K": -7, "900 K": -12}, "undoped_seebeck_coefficient_with_scattering_by_density_of_states_microvolt_per_K": {"300 K": -77, "600 K": -83, "900 K": -68}, "undoped_seebeck_coefficient_by_axis_microvolt_per_K": {"best conducting": {"300 K": -21, "600 K": -34, "900 K": -35}, "second": {"300 K": 21, "600 K": 14, "900 K": 0}, "third": {"300 K": 52, "600 K": 65, "900 K": 61}}, "undoped_conductivity_over_relaxation_time_1e18_per_ohm_m_s": {"300 K": 12, "600 K": 13, "900 K": 15}, "undoped_conductivity_over_relaxation_time_by_axis_1e18_per_ohm_m_s": {"best conducting": {"300 K": 20, "600 K": 21, "900 K": 24}, "second": {"300 K": 13, "600 K": 15, "900 K": 18}, "third": {"300 K": 3.2, "600 K": 3.8, "900 K": 4.7}}, "undoped_carriers_of_each_sign_per_cm3": {"300 K": 4.4e+19, "600 K": 5.5e+19, "900 K": 7.5e+19}, "fermi_level_above_the_conduction_band_bottom_eV": {"300 K": [0.23, 0.24, 0.38, null], "600 K": [0.25, 0.26, 0.38, 0.79], "900 K": [0.28, 0.29, 0.38, 0.77]}, "conductivity_mass_in_electron_masses": {"300 K": [0.13, 0.13, 0.18, null], "600 K": [0.15, 0.15, 0.19, 0.56], "900 K": [0.17, 0.18, 0.21, 0.56]}, "seebeck_mass_in_electron_masses": {"300 K": [0.13, 0.13, 0.15, null], "600 K": [0.14, 0.14, 0.16, 1.0], "900 K": [0.16, 0.16, 0.18, 0.93]}, "highest_power_factor_over_relaxation_time_1e10_W_per_m_K2_s": {"300 K": 5.0, "600 K": 17, "900 K": 32}, "doping_at_that_power_factor_per_cm3": {"300 K": 9e+20, "600 K": 1e+21, "900 K": 1e+21}, "seebeck_coefficient_at_that_power_factor_microvolt_per_K": {"300 K": -33, "600 K": -59, "900 K": -80}, "overlap_of_these_bands_eV": 0.29}, "structure": {"cell": {"a": 3.211, "b": 5.191, "c": 4.547, "beta": 99.09}, "sites": [["Cu", "2a", 0, 0, 0], ["Cu", "2d", 0.5, 0, 0.5], ["O", "2e", 0.1433, 0.25, 0.2929]], "relaxed_in": "r²SCAN", "starting_structure": "a calculated one from the Open Quantum Materials Database"}, "ground_state": {"method": "r²SCAN", "program": "dft", "energy_above_hull_meV_per_atom": 162, "magnetic_order": "none"}, "notes_on_the_results": {"notes": ["The undoped crystal's own electrons and holes change the coefficient by 10 μV/K or more up to 10¹⁹ per cm³ at 300 K, up to 10¹⁹ at 600 K and up to 10²⁰ at 900 K, and the second set's often at heavier doping and lower temperature too. Those values, of which some even have their sign reversed, hang on the overlap, and on giving electrons and holes the same relaxation time. r²SCAN can close a real gap. HSE06 gives these bands a gap of 0.35 eV.", "The bands have an overlap of 0.29 eV, against an overlap of 0.29 eV without spin–orbit coupling. A narrow gap or an overlap can change much with the method, and these results with it.", "Within 0.3 eV of their bottom, the conduction bands have minima at Γ (one valley) and at a point near k = (0.06, 0, −0.02) (2 valleys, 0.01 eV higher). Here k is in the reciprocal axes of the conventional cell. Valleys with a barrier of under 15 meV between them count as one.", "If the real crystal has a gap, even HSE06 may leave it too narrow or closed, since the structure was relaxed without one, which can move the bonds that set it.", "The undoped values hang on the overlap, and the coefficient above all on the assumption that electrons and holes have the same relaxation time. At 300 K the two sets disagree even in its sign, so the bands alone don't settle it.", "A null Seebeck coefficient at one doping is where the Fermi level would lie over 0.5 eV beyond the overlap, which wasn't calculated.", "The highest power factor is sought among the dopings of 10¹⁷ to 10²¹ per cm³ that give the coefficient the carriers' own sign, and leave the Fermi level within 0.5 eV of the overlap. At 300, 600 and 900 K it is still rising at one of those limits. At 300, 600 and 900 K its coefficient is under 100 μV/K in size, so the carriers' own conduction of heat would leave a poor thermoelectric.", "The remaining notes are on the crystal's structure and ground state.", "The crystal's relaxation began in space group P2_1 with 6 atoms in the primitive cell, and ended within 0.03 Å of the higher symmetry of space group P2_1/m.", "Another structure of this formula, a measured one (COD 9007497) in space group Pn-3m, lies 136 meV per atom below the crystal."]}, "run_times": {"this_property": ["r²SCAN+SOC single point with band energies, 3 runs (6 atoms, 672 k-points): from 21 s (bands at 204 k-points) to 70 s (bands at 261 k-points) on 16 vCPUs, summing to 2.2 min.", "BoltzTraP2, band interpolation and Boltzmann transport (6 atoms, 6 bands, 587 irreducible k-points): 15 s on 4 vCPUs (AMD EPYC).", "BoltzTraP2, band interpolation and search for valleys (6 atoms, 6 bands, 587 irreducible k-points): 12 s on 4 vCPUs (AMD EPYC).", "Together these used 37 vCPU-minutes."]}}